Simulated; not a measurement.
{"material": "amorphous SiO₂/largely crystalline HfO₂ with an oxide layer of 50% Ge and 50% Sr", "family": "dipole layers between amorphous silica and largely crystalline hafnia", "design": {"dopant": "Ge", "codopant": "Sr", "share": 50}, "added_cations_1e14_per_cm2": {"Ge": 3.63, "Sr": 3.63}, "method": "Learned potentials made this structure. NEP89 quenched the two films, and PET-MAD relaxed them, and then, with every mass set to 25 u, melted the middle of the stack at 5000 K, held it at 3200 K for 4.5 ps, cooled it to 1400 K in 9 ps and then to 100 K, and relaxed it. r²SCAN at 500 eV (PAW, Γ point, dipole correction) then relaxed it for up to 12 steps, towards 0.12 eV/Å. Atoms tagged 0 stayed where the potentials put them, and those tagged 2 moved as one body. The undoped stacks' and crystalline oxides' values were calculated beforehand in the DFT code, with the same PAW files. A threshold shift is the vacuum step of a blank, which is the same stack with a layer of HfO₂, less this stack's.", "check_against_measurements": "This method missed its check: for six elements, differences between mean shifts were 0.32 V off, where 0.25 was allowed and predicting no change gives 0.44. That supports a large change's direction, and not its size. The other quantities are unchecked. No measured shift was compared for Ge. Measured with Sr alone, in other stacks: the most negative of five caps of unknown dose (Kirsch et al., Applied Physics Letters, 2008), whose shifts were 0.25 to 0.6 V in size (Sivasubramani et al., VLSI Symposium 2007).", "limits": "There is no silicon channel, gate metal or fixed charge, and the layer was put at the interface by hand. The potentials have no explicit long-range electrostatics. PET-MAD's energies favour large dipoles more than r²SCAN's do, so it probably exaggerates differences between layers. The slab's free faces can set its gap. The melt's height is fixed by an assumed volume for each oxide, which the added thickness mostly repeats.", "note": "This is one small glass. Its step scatters from glass to glass by 0.6 to 1.2 V, depending on the layer, so only the mean of many is a prediction. A state's shares are as the DFT code divides it among the atoms, and another division would give other shares.", "zero_of_the_shifts": "The blank only adds HfO₂ to HfO₂, which should shift nothing, yet its vacuum step lies 0.26 ± 0.05 V from that of the stack with no layer, for an unknown cause. So the zero of these shifts is unsure by about that much, and those from the blank were mostly more negative than the measured ones.", "threshold_shift_of_all_cells_V": {"mean": -0.64, "standard_error": 0.074, "cells": 128, "mean_from_the_stack_with_no_layer": -0.375}, "r2SCAN": {"vacuum_step_hafnia_less_silica_eV": 0.494, "slab_gap_eV": 3.365, "highest_filled_state_shares": {"O": 0.96, "Si": 0.0, "Hf": 0.04, "Ge": 0.0, "Sr": 0.0}, "lowest_empty_state_shares": {"O": 0.67, "Si": 0.1, "Hf": 0.07, "Ge": 0.12, "Sr": 0.04}, "threshold_shift_V": -1.549, "largest_force_left_eV_per_angstrom": 0.474, "dopants": {"Ge": {"effective_coordination_number": 4.13, "oxygen_bond_angstrom": 1.77, "share_of_its_oxygens_on_Si": 0.31, "share_of_its_oxygens_on_Hf": 0.69}, "Sr": {"effective_coordination_number": 6.0, "oxygen_bond_angstrom": 2.58, "share_of_its_oxygens_on_Si": 0.19, "share_of_its_oxygens_on_Hf": 0.81}}, "Si_O_Si_bridges": 45, "oxygens_on_one_Si": 6, "O_O_bonds": 0}, "structure_from_the_learned_potentials": {"cell_angstrom": [10.5, 10.5, 29.0], "elements": "O Si O O O Si Si Si Si O O Si O O Si O O Si O O O Si O O O O O Si Si Si O O O O O Si O Si O Si O O O Si Si O O O Si Si O O Si O Si O O O O O O Si O O Si O O O O O O Si Hf O O Hf O Hf O Hf O O Hf O Hf O O O O O Hf Hf Hf O O Hf O O O Hf O Hf O Hf O O O O Hf Hf Hf Hf O Hf O O O Hf O O O O O Hf O Hf O O O O Hf O O O O Hf O O O O O Hf O O Ge O Ge O O O Sr Sr O O O O Sr O O Ge Ge O O Sr", "tags": "00010110100001111010110111100011010001011100000110011110100001100101011122221121112222111111222122112222111122111222211221212211111221112122221111111111111111111111", "positions_angstrom": [[9.705, 2.914, 5.293], [5.353, 4.503, 6.704], [2.316, 9.972, 5.818], [6.16, 3.713, 10.584], [0.91, 6.389, 7.634], [9.341, 6.403, 11.945], [4.716, 1.252, 13.398], [0.956, 6.766, 6.034], [1.762, 7.26, 11.6], [6.154, 0.969, 7.899], [7.594, 1.298, 5.731], [10.492, 2.656, 8.443], [0.578, 3.699, 7.348], [7.465, 8.78, 9.817], [4.854, 2.736, 10.818], [1.646, 7.379, 9.989], [2.237, 10.286, 10.342], [9.18, 1.547, 6.07], [5.401, 10.164, 10.152], [6.654, 5.392, 6.324], [3.614, 6.974, 14.965], [2.48, 10.188, 11.976], [1.204, 1.643, 8.821], [9.637, 0.041, 13.263], [6.202, 8.414, 12.107], [5.459, 1.884, 12.034], [0.329, 6.879, 12.212], [7.882, 5.614, 7.33], [3.874, 9.891, 6.354], [2.011, 6.292, 8.819], [0.981, 10.299, 15.455], [6.403, 6.282, 9.985], [5.508, 2.968, 6.187], [2.677, 5.949, 11.912], [10.183, 0.298, 5.72], [0.75, 9.684, 6.283], [4.953, 0.424, 5.652], [7.678, 7.239, 9.565], [9.308, 1.839, 7.668], [2.368, 4.545, 11.149], [10.163, 0.081, 10.409], [1.068, 3.779, 11.743], [0.666, 5.363, 5.211], [6.073, 1.426, 6.334], [3.725, 6.947, 6.517], [9.153, 5.271, 6.485], [5.13, 4.514, 8.325], [2.119, 4.86, 9.564], [10.032, 3.526, 11.332], [10.303, 4.247, 6.027], [4.221, 5.457, 6.059], [9.928, 3.446, 9.733], [0.968, 0.094, 9.335], [9.298, 2.191, 11.899], [6.317, 4.774, 9.386], [3.804, 10.355, 7.918], [9.16, 4.75, 12.034], [2.442, 7.147, 5.581], [4.506, 8.368, 6.28], [0.769, 9.697, 7.916], [0.193, 8.203, 5.817], [6.644, 9.524, 10.988], [7.712, 0.129, 11.537], [7.91, 7.113, 7.98], [4.909, 0.551, 8.868], [2.231, 8.612, 12.313], [7.689, 4.542, 8.551], [4.36, 1.921, 9.537], [3.37, 6.848, 8.113], [3.903, 0.022, 12.673], [8.952, 6.745, 10.423], [9.273, 0.535, 11.73], [0.829, 6.41, 23.35], [0.82, 2.408, 21.782], [0.828, 4.933, 21.966], [4.327, 1.156, 23.363], [5.595, 3.536, 15.644], [4.395, 2.297, 19.648], [2.578, 5.26, 23.782], [2.0, 3.681, 18.353], [0.144, 4.242, 17.482], [7.486, 3.99, 17.93], [6.076, 3.819, 22.256], [6.079, 0.008, 23.789], [0.825, 1.153, 23.362], [7.825, 10.187, 21.968], [6.191, 8.973, 20.148], [2.337, 5.586, 18.886], [3.418, 0.601, 18.977], [0.718, 5.7, 14.739], [5.056, 7.918, 16.094], [6.929, 4.938, 16.225], [7.827, 6.409, 23.353], [4.323, 7.657, 21.775], [0.827, 10.188, 21.961], [1.578, 7.411, 18.748], [2.575, 2.45, 23.737], [7.822, 2.41, 21.777], [3.961, 3.376, 18.038], [2.294, 0.259, 17.108], [6.079, 7.699, 23.73], [7.826, 1.158, 23.361], [4.328, 10.184, 21.974], [2.577, 3.818, 22.261], [2.588, 3.283, 20.174], [8.279, 3.703, 15.131], [3.35, 1.629, 16.225], [6.435, 5.777, 13.994], [6.076, 9.071, 22.258], [9.576, 9.074, 22.247], [7.851, 8.409, 19.112], [10.138, 4.172, 15.566], [6.024, 1.195, 19.019], [4.327, 6.404, 23.358], [2.57, 7.702, 23.728], [9.569, 2.454, 23.739], [7.822, 7.659, 21.768], [10.065, 0.109, 18.621], [7.488, 6.5, 19.044], [9.578, 5.264, 23.78], [4.326, 4.933, 21.967], [2.672, 4.349, 15.994], [9.577, 7.705, 23.718], [4.739, 9.596, 18.887], [4.323, 2.406, 21.777], [2.575, 9.07, 22.253], [8.808, 5.861, 16.463], [3.42, 8.173, 19.348], [8.661, 1.481, 18.351], [8.862, 9.423, 17.499], [9.092, 5.347, 18.561], [9.578, 0.01, 23.778], [6.077, 5.258, 23.781], [9.377, 9.474, 20.088], [6.567, 8.384, 14.87], [7.642, 2.678, 19.538], [2.572, 0.008, 23.781], [10.11, 7.022, 18.909], [7.826, 4.937, 21.965], [0.829, 7.659, 21.764], [6.074, 2.45, 23.732], [9.575, 3.821, 22.262], [5.923, 3.681, 20.149], [1.132, 9.378, 18.137], [3.924, 3.103, 15.563], [1.498, 0.774, 12.667], [0.519, 0.842, 14.137], [3.653, 3.64, 11.322], [9.234, 3.91, 20.001], [3.796, 2.544, 13.861], [7.031, 3.451, 13.182], [9.977, 8.022, 15.765], [1.064, 1.59, 18.052], [3.895, 9.395, 16.909], [8.531, 7.219, 13.078], [6.254, 8.889, 17.644], [4.89, 6.0, 19.544], [5.869, 0.91, 14.415], [5.54, 6.236, 16.967], [2.268, 6.057, 15.533], [6.796, 7.391, 13.454], [0.299, 2.469, 14.698], [1.608, 7.132, 16.763], [6.963, 0.676, 16.585]]}, "structure_after_r2SCAN": {"cell_angstrom": [10.5, 10.5, 29.0], "elements": "O Si O O O Si Si Si Si O O Si O O Si O O Si O O O Si O O O O O Si Si Si O O O O O Si O Si O Si O O O Si Si O O O Si Si O O Si O Si O O O O O O Si O O Si O O O O O O Si Hf O O Hf O Hf O Hf O O Hf O Hf O O O O O Hf Hf Hf O O Hf O O O Hf O Hf O Hf O O O O Hf Hf Hf Hf O Hf O O O Hf O O O O O Hf O Hf O O O O Hf O O O O Hf O O O O O Hf O O Ge O Ge O O O Sr Sr O O O O Sr O O Ge Ge O O Sr", "tags": "00010110100001111010110111100011010001011100000110011110100001100101011122221121112222111111222122112222111122111222211221212211111221112122221111111111111111111111", "positions_angstrom": [[9.705, 2.914, 5.293], [5.353, 4.503, 6.704], [2.316, 9.972, 5.818], [6.125, 3.702, 10.575], [0.91, 6.389, 7.634], [9.267, 6.345, 11.969], [4.72, 1.111, 13.329], [0.956, 6.766, 6.034], [1.679, 7.201, 11.617], [6.154, 0.969, 7.899], [7.594, 1.298, 5.731], [10.492, 2.656, 8.443], [0.578, 3.699, 7.348], [7.392, 8.806, 9.715], [4.823, 2.705, 10.773], [1.562, 7.327, 9.999], [2.214, 10.25, 10.321], [9.18, 1.547, 6.07], [5.326, 10.152, 10.13], [6.654, 5.392, 6.324], [3.331, 6.436, 14.87], [2.448, 10.112, 11.951], [1.204, 1.643, 8.821], [9.566, -0.232, 13.047], [6.232, 8.48, 12.015], [5.391, 1.798, 11.946], [0.247, 6.858, 12.275], [7.882, 5.614, 7.33], [3.874, 9.891, 6.354], [2.011, 6.292, 8.819], [0.831, 9.802, 15.266], [6.385, 6.279, 9.974], [5.508, 2.968, 6.187], [2.615, 5.908, 11.894], [10.183, 0.298, 5.72], [0.75, 9.684, 6.283], [4.953, 0.424, 5.652], [7.643, 7.263, 9.559], [9.308, 1.839, 7.668], [2.349, 4.51, 11.12], [10.125, 0.04, 10.304], [1.056, 3.73, 11.686], [0.666, 5.363, 5.211], [6.073, 1.426, 6.334], [3.725, 6.947, 6.517], [9.153, 5.271, 6.485], [5.13, 4.514, 8.325], [2.15, 4.843, 9.527], [10.005, 3.482, 11.317], [10.303, 4.247, 6.027], [4.221, 5.457, 6.059], [9.901, 3.446, 9.708], [0.96, 0.088, 9.32], [9.391, 2.108, 11.868], [6.315, 4.765, 9.392], [3.804, 10.355, 7.918], [9.126, 4.708, 11.968], [2.442, 7.147, 5.581], [4.506, 8.368, 6.28], [0.769, 9.697, 7.916], [0.193, 8.203, 5.817], [6.627, 9.582, 10.897], [7.668, 0.221, 11.352], [7.91, 7.113, 7.98], [4.909, 0.551, 8.868], [2.174, 8.55, 12.299], [7.689, 4.542, 8.551], [4.33, 1.938, 9.466], [3.37, 6.848, 8.113], [3.883, -0.095, 12.609], [8.885, 6.819, 10.481], [9.238, 0.496, 11.621], [0.788, 5.579, 23.07], [0.779, 1.576, 21.502], [0.787, 4.102, 21.686], [4.285, 0.325, 23.082], [5.5, 3.304, 15.691], [4.316, 1.595, 19.389], [2.537, 4.428, 23.502], [1.84, 3.076, 18.133], [0.004, 3.649, 17.345], [7.558, 3.236, 17.785], [6.035, 2.988, 21.976], [6.037, -0.824, 23.509], [0.784, 0.321, 23.082], [7.783, 9.355, 21.688], [6.088, 8.077, 19.889], [2.182, 4.977, 18.785], [3.334, -0.043, 18.699], [0.569, 5.183, 14.586], [4.945, 7.298, 15.823], [6.865, 4.561, 16.508], [7.786, 5.577, 23.073], [4.282, 6.825, 21.495], [0.785, 9.357, 21.681], [1.391, 6.815, 18.766], [2.534, 1.618, 23.456], [7.781, 1.578, 21.496], [3.828, 2.648, 17.698], [2.24, -0.346, 16.901], [6.038, 6.868, 23.45], [7.785, 0.326, 23.08], [4.286, 9.353, 21.693], [2.535, 2.986, 21.98], [2.579, 2.612, 19.891], [7.991, 3.718, 14.878], [3.361, 0.92, 15.871], [5.915, 6.086, 13.999], [6.035, 8.24, 21.978], [9.534, 8.242, 21.966], [7.762, 7.644, 18.805], [9.872, 3.806, 15.427], [5.915, 0.38, 18.876], [4.286, 5.572, 23.077], [2.529, 6.87, 23.447], [9.528, 1.622, 23.458], [7.781, 6.828, 21.488], [9.963, -0.585, 18.359], [7.319, 5.7, 18.579], [9.536, 4.433, 23.5], [4.285, 4.101, 21.687], [2.471, 3.764, 15.967], [9.536, 6.873, 23.437], [4.641, 8.915, 18.716], [4.282, 1.574, 21.497], [2.534, 8.239, 21.972], [8.818, 5.397, 16.496], [3.1, 7.726, 19.432], [8.539, 0.753, 18.036], [8.773, 8.703, 17.251], [9.1, 4.636, 18.534], [9.537, -0.822, 23.498], [6.036, 4.426, 23.501], [9.266, 8.798, 19.803], [6.429, 8.442, 14.846], [7.596, 1.874, 19.326], [2.531, -0.824, 23.501], [9.904, 6.369, 18.994], [7.785, 4.105, 21.685], [0.788, 6.827, 21.484], [6.032, 1.619, 23.451], [9.534, 2.99, 21.981], [5.876, 2.921, 19.847], [1.013, 8.713, 17.851], [3.901, 2.588, 15.719], [1.461, 0.66, 12.68], [0.383, 0.474, 14.062], [3.657, 3.638, 11.322], [9.238, 3.055, 19.808], [3.884, 2.423, 13.873], [6.286, 3.706, 13.355], [10.031, 7.512, 15.554], [1.004, 0.98, 17.814], [3.749, 8.646, 16.794], [8.398, 7.03, 13.151], [6.158, 8.223, 17.454], [4.696, 5.379, 19.441], [5.931, 0.748, 14.249], [5.251, 5.728, 16.91], [2.082, 5.46, 15.495], [6.695, 7.526, 13.409], [-0.055, 1.999, 14.731], [1.378, 6.424, 16.769], [6.882, -0.074, 16.286]]}, "run_times": ["melt and quench of 2 cells with the learned potential PET-MAD, 64 runs (164 atoms): 3,518 to 6,139 s each on 4 vCPUs (AMD EPYC).", "r²SCAN relaxation, 128 runs (164 atoms): 112 to 991 s each on 16 vCPUs (AMD EPYC, Intel Xeon).", "HSE06 single point, 4 runs (164 atoms): 433 to 729 s each on 16 vCPUs (AMD EPYC, Intel Xeon)."]}